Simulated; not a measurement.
{"formula": "SrGeRuO5", "space_group": "C2/c", "property": "altermagnetism and spin splitting", "method": {"name": "r²SCAN", "program": "dft", "known_error": "Its classing of a given order agreed with a second analysis for all 137 antiferromagnets in our tests, so it is as sure as the calculated order and structure."}, "notes": ["The remaining notes are on the crystal's structure and ground state.", "r²SCAN can choose the wrong magnetic order, or give one to a crystal that really has none."], "caution": "The crystal's structure or ground state is in some doubt; see the notes after the results.", "values": {"is_altermagnet": false, "largest_spin_moment_within_a_sphere_μB": 0.83, "best_other_order_less_best_altermagnet_meV_per_magnetic_atom": -1.5}, "structure": {"cell": {"a": 6.83, "b": 9.164, "c": 7.175, "beta": 113.78}, "sites": [["Sr", "4e", 0, 0.3362, 0.25], ["Ge", "4e", 0, 0.6902, 0.25], ["Ru", "4a", 0, 0, 0], ["O", "4e", 0, 0.0543, 0.25], ["O", "8f", 0.1064, 0.2061, 0.6067], ["O", "8f", 0.1878, 0.4298, 0.9231]], "relaxed_in": "r²SCAN", "starting_structure": "a calculated one from the Alexandria database"}, "ground_state": {"method": "r²SCAN", "program": "dft", "energy_above_hull_meV_per_atom": 18, "magnetic_order": "antiferromagnetic"}, "notes_on_the_results": {"notes": ["In the calculated order, spins are opposed in all of the Ru–Ru pairs at 3.59 Å. The real crystal's pattern can be another.", "It isn't an altermagnet, since a translation takes one spin's atoms to the other's, which makes the two spins' bands the same at every k-point. Of the orders that were searched, the best altermagnet lies 1.5 meV per Ru higher. That compares the best order of each sort on the structure and k-points of the search's rougher runs, and so leaves out what each gains by relaxing.", "The remaining notes are on the crystal's structure and ground state.", "Without a U, the gap in r²SCAN of a compound with moments on an open d shell can be several times too narrow.", "The ground state leaves out spin–orbit coupling, which is strong on Ru, and can change or remove the moments, and with them the order and any gap."]}}